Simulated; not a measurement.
{"film": "amorphous Ga–Zn oxide (Ga:Zn = 5:1)", "defect": "one H in an oxygen vacancy", "method": "Plane-wave PAW DFT in VASP 6.6.1, with the potentials In_d, Ga_d_GW, Zn, O and H, at 450 eV, in a periodic amorphous cell of about 72 metal atoms, made self-consistent at the one k-point (¼, ¼, ¼). Each run begins with a rough one in PBEsol, which in a charged cell gives a BRMIX warning, as it starts from neutral atoms. Every run is a single point at a structure that r²SCAN relaxed in our DFT code, in a cell that a learned potential had quenched. A defect's structure is a minimum from a search about one site. It needn't be the lowest there, nor its charge the stable one. The cell has one defect for about 100 O, and a uniform background cancels any charge. Its O are matched to the perfect film's by the least movement, which also names any vacant site, and a distance from the defect is from the nearest of that site and its H. r²SCAN and LAK are meta-GGAs, and HSE06 is a screened hybrid. A quadrupole coupling, as NMR sees it, is C_Q = eQV_zz/h, where V_zz is the largest principal value in size of the electric field gradient at the nucleus, with the atoms at rest and no spin. η is that tensor's asymmetry, from 0 to 1, and near 1 the sign of C_Q means little. Q is 2.85783 for ²H, −25.58 for ¹⁷O, 772 for ¹¹⁵In, 107 for ⁷¹Ga and 122 for ⁶⁷Zn, in mb (Pyykkö, Mol. Phys. 116, 1328, 2018), the last good to 8%. The cores are frozen, so their polarisation is left out. The atoms described are any H, any hydroxyl's O, the nearest metal to any H on metal and, where electrons are trapped, the nearby metal or pair of metals whose spheres gain most s electrons in r²SCAN. Beside an H, those must also match the metals that hold the electrons in our DFT code. If that leaves no O or no metal, the most changed one is added, which is that within 4 Å whose 1s level the defect moves most, up or down. In, Ga and Zn count as bonded to O within 2.65, 2.35 and 2.5 Å, and to H within 2.45, 2.2 and 2.25, and H to O within 1.3.", "film's_making": "The film is modelled by 8 cubic, periodic and stoichiometric cells of 174 atoms, with no surface and no hydrogen of their own. A learned potential cooled each from a melt, at 10 K/ps from 1,900 to 700 K, at no pressure. r²SCAN relaxed the cells to zero pressure, though a cube keeps a shear stress of about 1 GPa, and aged them: it put a vacancy (neutral, and +2) or a proton at each O, or a hydride beside each metal atom, relaxed, undid that and relaxed again, and kept any form that was over 0.04 eV lower with no O–O or metal–metal bond. A wider search can still find lower ones. A sputtered or ALD film isn't made so, and its structure may differ.", "known_errors": "Against PySCF's r²SCAN with all electrons in 11 small molecules, the gradients at In, Ga and Zn were on average 10 to 12% too small with the usual potentials, and 2 to 4% with semicore ones, which free the next s and p shells. With either they were about 4% too small at O, and 3% too large at H. In four cells of amorphous InGaZnO₄, semicore potentials raised In's by 10%, Ga's by 9% and Zn's by 4%. No value here is corrected for that. In five defects' cells with the usual potentials, a cutoff of 600 eV or four k-points moved an element's in r²SCAN by under 1% on average. No larger cell was tried, and no second code has repeated a film.", "lab_check": "Against seven measured couplings of Zn, Ga and O in crystalline oxides and hydroxides, r²SCAN's median miss was 20%, which misses our bar of 15%, LAK's 20% and HSE06's 18%. r²SCAN's were 20 to 26% too small at three Ga, 43% at the one Zn, and up to 17% too large at three O. With semicore potentials, which we tried afterwards, its median miss was 18%. We found none at In or H, or in a film.", "series": "Quadrupole couplings: single H atoms in oxygen vacancies in amorphous Ga–Zn oxide (Ga:Zn = 5:1)", "cell": {"name": "cell 4, site 130", "atoms_with_no_defect": "Ga60 Zn12 O102", "side_Å": 12.78, "film's_density_g/cm³": 5.2}, "charge": "+1", "hydrogen_is": "H on metal", "metals_about_the_vacant_site_in_the_perfect_film": "Ga3", "atoms_within_4_Å_of_the_defect_or_described_below,_by_their_numbers_in_this_cell,_xyz_in_Å": "the vacant site: 0.25 0.20 -0.68; H 173: 0.00 0.00 0.00; Ga 3: 0.95 -1.09 0.69; Ga 55: -0.92 1.51 -0.07; O 90: -1.23 0.85 -1.86; O 166: 1.71 -0.41 -2.26; Ga 44: 0.09 0.17 -2.95; O 111: 2.19 0.00 1.51; O 117: -0.34 -2.31 1.27; O 144: 0.46 2.57 0.63; O 150: -2.10 1.21 1.34; O 130: 1.75 -2.38 -0.35; Ga 34: 1.73 1.80 1.88; Ga 21: 3.15 0.83 -2.31; O 136: 0.32 1.14 3.24; O 107: 2.33 2.46 -2.36; Ga 38: 2.35 -2.24 -2.07; O 74: -0.89 -1.13 -3.77; Zn 63: 1.55 3.51 -0.91; O 76: -2.18 2.80 -0.59; Ga 49: -1.53 1.33 3.09; Ga 27: -3.12 0.94 -2.11; O 140: -1.95 -0.59 3.17; Ga 39: -1.00 -2.11 2.98; O 86: 0.86 1.09 -4.42; O 131: 3.07 2.57 0.76", "nuclei": [{"nucleus": "²H of atom 173", "is": "an H on metal", "neighbours_(and_how_many_O_each_metal_has)": "Ga at 1.60 Å (3 O), Ga at 1.77 Å (4 O); nearest O at 2.39 and 2.66 Å", "C_Q_MHz": {"r²SCAN": 0.105, "LAK": 0.109, "HSE06": 0.108}, "η": {"r²SCAN": 0.07, "LAK": 0.08, "HSE06": 0.07}}, {"nucleus": "¹⁷O of atom 90", "is": "the most changed O within 4 Å", "neighbours_(and_how_many_O_each_metal_has)": "Ga at 1.84 Å (4 O), Ga at 1.92 Å (4 O), Ga at 1.93 Å (4 O)", "from_the_defect_Å": 2.0, "in_the_perfect_film": "Ga at 1.84 Å (4 O), Ga at 1.91 Å (5 O), Ga at 2.03 Å (5 O)", "moved_from_there_Å": 0.6, "in_the_perfect_film_in_r²SCAN": {"C_Q_MHz": 4.31, "η": 1.0}, "C_Q_MHz": {"r²SCAN": 6.53, "LAK": 6.06, "HSE06": 6.75}, "η": {"r²SCAN": 0.41, "LAK": 0.44, "HSE06": 0.41}}, {"nucleus": "⁷¹Ga of atom 3", "is": "the nearest metal to an H on metal", "neighbours": "O at 1.84, 1.84 and 1.87 Å; H at 1.60 Å; nearest metal Zn at 2.97 Å", "from_the_defect_Å": 1.6, "in_the_perfect_film": "O at 1.81, 1.84, 1.85 and 1.87 Å; nearest metal Zn at 2.98 Å", "moved_from_there_Å": 0.24, "in_the_perfect_film_in_r²SCAN": {"C_Q_MHz": 13.1, "η": 0.51}, "C_Q_MHz": {"r²SCAN": 22.4, "LAK": 22.3, "HSE06": 23.2}, "η": {"r²SCAN": 0.56, "LAK": 0.57, "HSE06": 0.58}}], "other_atoms_within_4_Å": {"columns": "the atom (and its neighbours), its distance from the defect in Å, C_Q in MHz in the perfect film in r²SCAN, the same here in r²SCAN, LAK and HSE06, and η here in r²SCAN", "rows": ["Ga 55 (4 O and 1 H, was 5 O) 1.77 -21.2 7.4 7.3 7.5 0.41", "O 166 (Ga3) 2.23 4.07 5.07 4.78 5.22 0.47", "Ga 44 (4 O, was 5 O) 2.27 11.5 -13.9 -13.9 -14.4 0.94", "O 111 (Ga2Zn) 2.66 5.80 5.73 5.34 5.94 0.45", "O 117 (Ga3) 2.66 5.49 5.50 5.13 5.69 0.18", "O 144 (Ga2Zn2) 2.69 -2.32 -2.39 -2.30 -2.50 0.72", "O 150 (Ga3) 2.77 5.15 5.17 4.84 5.31 0.38", "O 130 (Ga3) 2.97 3.44 3.67 3.40 3.88 0.78", "Ga 34 (5 O) 3.13 -5.7 6.1 6.0 6.3 0.97", "Ga 21 (4 O) 3.38 19.7 16.3 16.3 17.3 0.76", "O 136 (Ga3) 3.45 5.31 5.27 4.97 5.41 0.18", "O 107 (GaZn2) 3.49 5.18 5.23 4.78 5.44 0.41", "Ga 38 (5 O) 3.51 -10.7 18.5 18.8 19.1 0.49", "O 74 (Ga2Zn) 3.56 4.68 4.09 3.67 4.31 0.74", "Zn 63 (5 O) 3.56 -13.0 -11.5 -11.8 -11.7 0.24", "O 76 (Ga3) 3.56 4.61 3.16 2.91 3.33 0.50", "Ga 49 (5 O) 3.69 19.6 16.0 16.0 16.4 0.34", "Ga 27 (4 O) 3.74 9.1 12.1 12.1 12.5 0.86", "O 140 (Ga3) 3.77 6.06 6.09 5.74 6.25 0.34", "Ga 39 (4 O) 3.79 7.2 8.1 8.1 8.4 0.85", "O 86 (Ga2Zn2) 3.89 2.72 2.60 2.45 2.72 0.21", "O 131 (Ga3Zn) 3.96 3.65 4.18 3.97 4.35 0.44"]}, "run_times": ["r²SCAN ground state, with core levels and field gradients, in VASP, 2 runs (174 atoms): 527 to 1,341 s each on 16 vCPUs (AMD EPYC, Intel Xeon).", "LAK ground state, with core levels and field gradients, in VASP (174 atoms): 677 s on 16 vCPUs (AMD EPYC).", "HSE06 ground state, with core levels and field gradients, in VASP (174 atoms): 3,916 s on 16 vCPUs (Intel Xeon)."]}